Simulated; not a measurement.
{"formula": "LiAgRhF6", "space_group": "P-31c", "property": "magnetocrystalline anisotropy and orbital moments", "method": {"name": "r²SCAN with spin–orbit coupling, by second variation with a local stand-in for r²SCAN's exchange–correlation kernel in the spins' response", "program": "dft", "known_error": "On 20 ferromagnetic metals in our tests, given their measured structures and orders, it had the measured easy direction for 15 and the anisotropy constant within a factor of two for 10, but another order can reverse its sign."}, "notes": ["These values belong to the calculated collinear order, which may well not be the real one, and another order would have others.", "The finest k-mesh has 1,568 points, with 129 empty bands and a smearing of 0.1 eV.", "The remaining notes are on the crystal's structure and ground state.", "Without a U, r²SCAN can turn an insulating oxide or halide with moments into a metal.", "r²SCAN can give a metal moments that are too large, or that the real one lacks, and can choose the wrong order."], "caution": "The crystal's structure or ground state is in some doubt; see the notes after the results.", "structure": {"cell": {"a": 5.168, "c": 9.814}, "sites": [["Li", "2c", "1/3", "2/3", 0.25], ["Ag", "2b", 0, 0, 0], ["Rh", "2d", "2/3", "1/3", 0.25], ["F", "12i", 0.0109, 0.3657, 0.6398]], "relaxed_in": "r²SCAN", "starting_structure": "a calculated one from the Alexandria database"}, "values": {"anisotropy_constant_MJ_per_m3": null}, "ground_state": {"method": "r²SCAN", "program": "dft", "energy_above_hull_meV_per_atom": 0, "magnetic_order": "ferromagnetic"}, "notes_on_the_results": {"notes": ["None of the figures below is given as a value, since it is an oxide or a halide that comes out as a metal, which is often false and then spoils the anisotropy.", "Spin–orbit coupling is added to the collinear state by second variation. In r²SCAN the spin moments within atomic spheres are Ag 0.28, Rh 0.35, F 0.05 μB. The net spin moment gives μ₀M = 0.10 T. The magnetic atoms are taken to be those of Ag and Rh.", "The easy axis comes out as c. Spins at right angles to it, along [1 −1 0], cost 1.13 meV per magnetic atom more, so K = 3.20 MJ/m³, to within about 0.07 from the k-points and their smearing.", "Orbital moments within atomic spheres, in second variation, with the spins along c and then along [1 −1 0], and positive where parallel to the atom's spin: Ag 0.057 and 0.068; Rh 0.107 and 0.066; F 0.004 and 0.003 μB.", "The remaining notes are on the crystal's structure and ground state.", "The Ag and Rh ions lie on a symmetry axis and, by a rough count from the net moment, may have their d level partly filled, and no run started from a Jahn–Teller distortion that alternates from ion to ion. So r²SCAN could have missed a gap that needs such a distortion, or an order of the orbitals or charges.", "The ground state leaves out spin–orbit coupling, which is strong on Rh, and can change or remove the moments, and with them the order and any gap."]}, "run_times": {"this_property": ["r²SCAN single point with force-theorem magnetic anisotropy, 2 runs (18 atoms, 196 k-points, spin-polarised): 40 s and 1.9 min (1,568-point k-mesh for the non-self-consistent bands) on 16 vCPUs (Intel Xeon).", "pymatgen, Ewald sums of magnetic dipoles: 1 s on 4 vCPUs (Intel Xeon).", "Together these used 40 vCPU-minutes."]}}